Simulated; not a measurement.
{"formula": "Ca3IrO6", "space_group": "R-3", "property": "band gap and magnetic moments under pressure", "method": {"name": "r²SCAN, from cells of slightly less and more volume with the shape and atoms relaxed, at 0 K", "program": "dft", "known_error": "In our tests of r²SCAN on nine mostly stiff crystals without moments, the gap's dE/d ln V was on average 1.0 eV from the measured one and its dE/dP 7 meV per GPa, though a soft crystal's error per GPa can be many times that, and those tests say nothing of a magnet's slopes."}, "notes": ["The slopes leave out spin–orbit coupling, which can change them.", "The remaining notes are on the crystal's structure and ground state.", "With spin–orbit coupling a gap in r²SCAN is usually too narrow, so it needn't be nearer the real one than the gap without.", "The magnetic orders were compared without spin–orbit coupling, which is strong on Ir, and can change which is lowest.", "r²SCAN can choose the wrong magnetic order, or give one to a crystal that really has none."], "caution": "Some of these results are doubtful; see the notes after them.", "values": {"gap_slope_with_pressure_meV_per_GPa": -2.6, "gap_slope_with_log_volume_eV": 0.3, "least_direct_gap_slope_with_log_volume_eV": 0.33, "log_moment_slope_with_log_volume": 0.09, "hydrostatic_bulk_modulus_GPa": 115}, "structure": {"cell": {"a": 9.362, "c": 10.914}, "sites": [["Ca", "18f", 0.042, 0.2697, 0.204], ["Ir", "3a", 0, 0, 0], ["Ir", "3b", 0, 0, 0.5], ["O", "18f", 0.027, 0.1786, 0.8956], ["O", "18f", 0.027, 0.1861, 0.4035]], "relaxed_in": "r²SCAN", "starting_structure": "a calculated one from the Open Quantum Materials Database"}, "ground_state": {"method": "r²SCAN", "program": "dft", "energy_above_hull_meV_per_atom": 0, "band_gap_eV": 1.04, "band_gap_with_spin_orbit_eV": 0.85, "magnetic_order": "ferrimagnetic"}, "notes_on_the_results": {"notes": ["With 2% less and more volume (steps of 0.02 in ln V), and the shape and atoms relaxed, in the same magnetic order, the pressure changes by +2.40 and −2.20 GPa, which is a bulk modulus of 115 GPa. Each 1% of volume changes a by 0.28% and c by 0.43%.", "The r²SCAN gap changes by −7 meV when squeezed and by +5 meV when stretched, so dE/d ln V is 0.30 eV and dE/dP is −2.6 meV per GPa.", "The least direct gap changes by −7 meV when squeezed and by +6 meV when stretched, so its dE/d ln V is 0.33 eV and its dE/dP is −2.9 meV per GPa.", "The integral of the spin density's size, which is 0.30 μB per atom, changes by −0.19% when squeezed and by +0.18% when stretched, so d ln m/d ln V is 0.09.", "A slope of under 1 eV in the volume is within the method's error, so even its sign is unsure.", "The remaining notes are on the crystal's structure and ground state.", "Its opposed Ir moments are equal, as in an antiferromagnet, and it counts as ferrimagnetic only because no symmetry relates their sites.", "Without a U, the gap in r²SCAN of a compound with moments on an open d shell can be several times too narrow."]}, "run_times": {"this_property": ["r²SCAN relaxation in a fixed cell, 5 runs (20 atoms, 128 k-points, spin-polarised): from 27 s (2 steps) to 82 s (4 steps) on 16 vCPUs, summing to 4.7 min.", "r²SCAN single point with band energies, 3 runs (20 atoms, 128 k-points, bands at 39 k-points, spin-polarised): 19 to 30 s each on 16 vCPUs, summing to 75 s.", "Together these used 95 vCPU-minutes."]}}